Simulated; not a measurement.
{"material": "amorphous SiO₂/largely crystalline HfO₂ with an oxide layer of 75% Be and 25% Th", "family": "dipole layers between amorphous silica and largely crystalline hafnia", "design": {"dopant": "Be", "codopant": "Th", "share": 25}, "added_cations_1e14_per_cm2": {"Be": 5.44, "Th": 1.81}, "method": "Learned potentials made this structure. NEP89 quenched the two films, and PET-MAD relaxed them, and then, with every mass set to 25 u, melted the middle of the stack at 5000 K, held it at 3200 K for 4.5 ps, cooled it to 1400 K in 9 ps and then to 100 K, and relaxed it. r²SCAN at 500 eV (PAW, Γ point, dipole correction) then relaxed it for up to 12 steps, towards 0.12 eV/Å. Atoms tagged 0 stayed where the potentials put them, and those tagged 2 moved as one body. The undoped stacks' and crystalline oxides' values were calculated beforehand in the DFT code, with the same PAW files. A threshold shift is the vacuum step of a blank, which is the same stack with a layer of HfO₂, less this stack's.", "check_against_measurements": "This method missed its check: for six elements, differences between mean shifts were 0.32 V off, where 0.25 was allowed and predicting no change gives 0.44. That supports a large change's direction, and not its size. The other quantities are unchecked. No measured shift was compared for Be. No measured shift was compared for Th.", "limits": "There is no silicon channel, gate metal or fixed charge, and the layer was put at the interface by hand. The potentials have no explicit long-range electrostatics. PET-MAD's energies favour large dipoles more than r²SCAN's do, so it probably exaggerates differences between layers. The slab's free faces can set its gap. The melt's height is fixed by an assumed volume for each oxide, which the added thickness mostly repeats.", "note": "This is one small glass. Its step scatters from glass to glass by 0.6 to 1.2 V, depending on the layer, so only the mean of many is a prediction. A state's shares are as the DFT code divides it among the atoms, and another division would give other shares.", "zero_of_the_shifts": "The blank only adds HfO₂ to HfO₂, which should shift nothing, yet its vacuum step lies 0.26 ± 0.05 V from that of the stack with no layer, for an unknown cause. So the zero of these shifts is unsure by about that much, and those from the blank were mostly more negative than the measured ones. This layer's mean shift is negative from the blank and positive from the stack with no layer, so the calculation doesn't show which way it moves a threshold.", "threshold_shift_of_all_cells_V": {"mean": -0.109, "standard_error": 0.065, "cells": 127, "mean_from_the_stack_with_no_layer": 0.157}, "r2SCAN": {"vacuum_step_hafnia_less_silica_eV": -1.048, "slab_gap_eV": 4.291, "highest_filled_state_shares": {"O": 0.92, "Si": 0.01, "Hf": 0.02, "Be": 0.02, "Th": 0.03}, "lowest_empty_state_shares": {"O": 0.39, "Si": 0.0, "Hf": 0.6, "Be": 0.0, "Th": 0.01}, "threshold_shift_V": -0.322, "largest_force_left_eV_per_angstrom": 0.052, "dopants": {"Be": {"effective_coordination_number": 3.37, "oxygen_bond_angstrom": 1.593, "share_of_its_oxygens_on_Si": 0.72, "share_of_its_oxygens_on_Hf": 0.5}, "Th": {"effective_coordination_number": 5.75, "oxygen_bond_angstrom": 2.343, "share_of_its_oxygens_on_Si": 0.46, "share_of_its_oxygens_on_Hf": 0.46}}, "Si_O_Si_bridges": 38, "oxygens_on_one_Si": 21, "O_O_bonds": 0}, "structure_from_the_learned_potentials": {"cell_angstrom": [10.5, 10.5, 28.0], "elements": "O O Si O O O O Si Si O O Si O O O Si O O Si Si Si O O Si O O O Si O O Si Si O O O O O Si Si O O O Si Si O O Si O O Si O O O O O O O O O Si O Si Si O O O O Si Si O O Si Hf O O O Hf Hf O O O Hf O Hf O Hf Hf O O Hf Hf O O O O Hf O O O O Hf Hf O Hf Hf O O O O O O O O O Hf Hf Hf Hf O O O O O Hf O O Hf O O O O Hf O O O Hf Hf O O O Hf O O O O Be O O Be O Be Be O Be O O Th O Be O Th O", "tags": "100010111010110001101101111100110011101101010001000101011110010100001000112212121111212222222122211212122112112211121222122111111112122211221221111111111111111111", "positions_angstrom": [[7.642, 0.082, 13.289], [0.514, 7.755, 7.986], [7.578, 5.099, 6.024], [5.448, 2.96, 7.379], [1.632, 2.158, 15.19], [6.96, 9.418, 5.807], [7.95, 4.728, 13.83], [8.914, 5.612, 10.66], [3.062, 0.293, 9.572], [1.35, 4.02, 5.44], [3.335, 8.451, 12.565], [0.034, 3.964, 6.424], [2.111, 1.019, 10.683], [5.998, 8.344, 11.638], [3.249, 5.728, 5.67], [6.077, 6.374, 8.278], [7.47, 6.648, 5.451], [9.551, 6.283, 9.355], [2.036, 2.168, 11.88], [3.808, 7.034, 6.434], [6.546, 3.349, 10.344], [3.23, 1.93, 12.946], [5.039, 7.69, 5.606], [10.182, 7.979, 14.264], [1.978, 3.671, 11.209], [7.441, 2.158, 9.716], [6.177, 2.982, 11.844], [6.408, 6.755, 11.387], [6.71, 7.757, 7.711], [0.316, 5.029, 7.616], [7.896, 0.678, 9.252], [4.59, 9.195, 11.762], [4.504, 6.445, 7.808], [2.979, 3.756, 7.511], [1.474, 7.81, 14.428], [4.174, 9.871, 10.372], [10.177, 5.072, 11.526], [4.164, 3.02, 8.336], [0.3, 2.427, 14.26], [10.246, 9.153, 15.475], [4.05, 3.232, 5.188], [1.601, 5.888, 9.806], [5.555, 2.891, 5.772], [6.708, 9.13, 17.778], [9.461, 0.794, 8.618], [3.743, 1.508, 8.744], [9.966, 0.881, 7.089], [8.038, 10.1, 10.457], [0.534, 10.145, 6.776], [2.902, 4.169, 5.92], [2.411, 9.718, 8.516], [5.938, 6.397, 9.897], [6.595, 4.036, 5.26], [8.065, 6.899, 11.416], [0.008, 2.388, 6.812], [10.022, 6.378, 14.753], [5.903, 5.977, 12.68], [7.688, 4.576, 10.426], [1.96, 6.076, 12.44], [0.559, 6.25, 8.627], [9.084, 4.483, 5.859], [6.464, 5.277, 14.091], [1.488, 8.949, 7.43], [5.062, 3.659, 9.62], [8.576, 0.774, 6.279], [6.12, 1.372, 5.597], [6.996, 5.216, 7.56], [7.029, 0.372, 6.533], [1.343, 5.174, 11.294], [2.605, 8.134, 6.544], [6.599, 0.377, 8.158], [6.583, 7.89, 6.087], [1.658, 2.058, 17.344], [3.201, 9.13, 19.213], [6.433, 5.591, 22.804], [1.514, 0.343, 20.998], [4.203, 3.94, 18.598], [2.625, 9.09, 21.28], [0.653, 2.014, 12.714], [9.291, 3.841, 20.8], [6.532, 6.311, 15.392], [6.911, 5.475, 17.392], [8.283, 6.995, 16.988], [9.566, 3.811, 18.644], [3.991, 2.093, 22.769], [1.733, 9.386, 16.192], [0.039, 0.339, 22.386], [4.044, 0.343, 20.804], [9.24, 2.092, 22.76], [2.628, 2.092, 21.289], [7.875, 5.59, 21.276], [9.238, 5.595, 22.756], [6.434, 9.086, 22.805], [2.862, 2.167, 19.06], [1.182, 2.091, 22.812], [5.29, 0.337, 22.389], [4.042, 3.84, 20.805], [0.021, 8.924, 18.66], [4.814, 10.235, 12.983], [6.76, 3.838, 20.998], [3.817, 7.282, 18.631], [5.288, 7.338, 22.383], [5.651, 3.77, 16.957], [5.289, 3.839, 22.39], [7.877, 2.09, 21.282], [5.308, 5.641, 18.616], [2.832, 5.543, 19.144], [1.511, 3.841, 20.999], [3.112, 3.978, 16.798], [0.094, 5.817, 18.148], [9.289, 7.339, 20.793], [6.761, 0.339, 20.995], [8.128, 5.555, 19.155], [7.878, 9.002, 18.972], [8.291, 9.101, 12.195], [0.036, 3.84, 22.388], [6.922, 2.049, 17.508], [2.625, 5.592, 21.283], [1.181, 5.593, 22.806], [9.293, 0.344, 20.798], [7.154, 9.056, 16.215], [4.039, 7.338, 20.799], [6.434, 2.087, 22.809], [4.146, 0.471, 18.731], [0.407, 3.649, 17.057], [0.231, 2.082, 18.921], [9.751, 0.301, 18.677], [8.175, 2.161, 19.177], [8.359, 8.198, 14.243], [0.615, 0.367, 17.109], [8.13, 3.822, 17.221], [0.036, 7.34, 22.38], [5.992, 0.075, 17.974], [1.508, 7.341, 20.988], [3.991, 9.088, 22.755], [7.875, 9.089, 21.275], [8.433, 10.486, 15.224], [5.342, 2.221, 18.844], [6.759, 7.34, 20.987], [1.183, 9.087, 22.805], [9.389, 7.329, 18.656], [9.24, 9.091, 22.75], [3.989, 5.593, 22.76], [6.924, 1.44, 15.524], [5.356, 4.145, 14.45], [9.403, 5.029, 14.171], [4.243, 2.041, 15.288], [10.155, 8.606, 12.698], [3.466, 9.692, 13.598], [5.569, 8.014, 17.957], [4.554, 3.514, 15.774], [2.94, 1.52, 14.555], [2.497, 7.561, 16.994], [7.608, 7.617, 15.594], [0.067, 4.033, 14.404], [2.66, 10.306, 14.656], [5.755, 1.854, 13.631], [3.03, 0.339, 17.134], [2.192, 7.419, 13.075], [9.615, 1.486, 14.733], [1.268, 5.503, 16.219], [8.481, 0.586, 17.216]]}, "structure_after_r2SCAN": {"cell_angstrom": [10.5, 10.5, 28.0], "elements": "O O Si O O O O Si Si O O Si O O O Si O O Si Si Si O O Si O O O Si O O Si Si O O O O O Si Si O O O Si Si O O Si O O Si O O O O O O O O O Si O Si Si O O O O Si Si O O Si Hf O O O Hf Hf O O O Hf O Hf O Hf Hf O O Hf Hf O O O O Hf O O O O Hf Hf O Hf Hf O O O O O O O O O Hf Hf Hf Hf O O O O O Hf O O Hf O O O O Hf O O O Hf Hf O O O Hf O O O O Be O O Be O Be Be O Be O O Th O Be O Th O", "tags": "100010111010110001101101111100110011101101010001000101011110010100001000112212121111212222222122211212122112112211121222122111111112122211221221111111111111111111", "positions_angstrom": [[7.439, 0.117, 13.169], [0.514, 7.755, 7.986], [7.578, 5.099, 6.024], [5.448, 2.96, 7.379], [1.419, 2.22, 15.014], [6.96, 9.418, 5.807], [7.725, 4.788, 13.778], [8.861, 5.644, 10.605], [3.022, 0.31, 9.554], [1.35, 4.02, 5.44], [3.172, 8.436, 12.492], [0.034, 3.964, 6.424], [1.989, 1.027, 10.579], [5.904, 8.356, 11.609], [3.249, 5.728, 5.67], [6.077, 6.374, 8.278], [7.47, 6.648, 5.451], [9.526, 6.306, 9.311], [1.886, 2.168, 11.767], [3.808, 7.034, 6.434], [6.539, 3.37, 10.301], [3.066, 1.924, 12.839], [5.039, 7.69, 5.606], [9.955, 8.005, 14.138], [1.89, 3.676, 11.121], [7.44, 2.193, 9.659], [6.18, 3.01, 11.798], [6.326, 6.77, 11.346], [6.71, 7.757, 7.711], [0.316, 5.029, 7.616], [7.888, 0.709, 9.221], [4.472, 9.172, 11.762], [4.504, 6.445, 7.808], [2.979, 3.756, 7.511], [1.259, 7.851, 14.325], [4.124, 9.919, 10.39], [10.114, 5.106, 11.478], [4.164, 3.02, 8.336], [0.1, 2.486, 14.07], [9.991, 9.192, 15.332], [4.05, 3.232, 5.188], [1.583, 5.922, 9.817], [5.555, 2.891, 5.772], [6.426, 9.237, 17.553], [9.461, 0.794, 8.618], [3.743, 1.508, 8.744], [9.966, 0.881, 7.089], [7.966, 10.106, 10.386], [0.534, 10.145, 6.776], [2.902, 4.169, 5.92], [2.411, 9.718, 8.516], [5.875, 6.399, 9.87], [6.595, 4.036, 5.26], [7.977, 6.9, 11.365], [0.008, 2.388, 6.812], [9.816, 6.41, 14.629], [5.713, 5.982, 12.567], [7.66, 4.602, 10.336], [1.893, 6.039, 12.452], [0.559, 6.25, 8.627], [9.084, 4.483, 5.859], [6.226, 5.302, 13.99], [1.488, 8.949, 7.43], [5.042, 3.68, 9.6], [8.576, 0.774, 6.279], [6.12, 1.372, 5.597], [6.996, 5.216, 7.56], [7.029, 0.372, 6.533], [1.275, 5.175, 11.276], [2.605, 8.134, 6.544], [6.599, 0.377, 8.158], [6.583, 7.89, 6.087], [1.356, 2.145, 17.154], [2.929, 9.241, 19.007], [6.128, 5.71, 22.587], [1.209, 0.462, 20.781], [3.927, 4.048, 18.4], [2.32, 9.209, 21.063], [0.473, 2.027, 12.541], [8.986, 3.961, 20.582], [6.226, 6.399, 15.233], [6.627, 5.587, 17.219], [8.003, 7.103, 16.79], [9.293, 3.935, 18.43], [3.686, 2.212, 22.551], [1.462, 9.466, 16.056], [-0.267, 0.459, 22.168], [3.739, 0.463, 20.587], [8.934, 2.212, 22.542], [2.323, 2.212, 21.072], [7.57, 5.71, 21.059], [8.933, 5.715, 22.538], [6.129, 9.205, 22.587], [2.576, 2.282, 18.847], [0.877, 2.21, 22.595], [4.984, 0.457, 22.172], [3.736, 3.959, 20.588], [-0.246, 9.018, 18.426], [4.648, 10.186, 13.006], [6.455, 3.958, 20.78], [3.559, 7.394, 18.444], [4.983, 7.457, 22.165], [5.387, 3.882, 16.792], [4.984, 3.958, 22.173], [7.572, 2.209, 21.064], [5.032, 5.746, 18.459], [2.543, 5.65, 18.911], [1.206, 3.96, 20.781], [2.877, 4.086, 16.569], [-0.198, 5.922, 17.972], [8.983, 7.459, 20.576], [6.456, 0.459, 20.777], [7.835, 5.674, 18.953], [7.584, 9.114, 18.756], [8.122, 9.128, 12.112], [-0.269, 3.96, 22.17], [6.643, 2.164, 17.325], [2.32, 5.712, 21.065], [0.875, 5.713, 22.589], [8.987, 0.464, 20.58], [6.876, 9.157, 15.992], [3.734, 7.458, 20.581], [6.128, 2.206, 22.591], [3.865, 0.586, 18.526], [0.156, 3.762, 16.867], [-0.062, 2.188, 18.724], [9.477, 0.401, 18.488], [7.881, 2.287, 18.972], [8.139, 8.187, 14.084], [0.305, 0.476, 16.898], [7.865, 3.947, 17.016], [-0.269, 7.46, 22.162], [5.692, 0.174, 17.745], [1.202, 7.46, 20.77], [3.686, 9.208, 22.537], [7.57, 9.209, 21.057], [8.224, 10.591, 15.082], [5.057, 2.324, 18.656], [6.454, 7.459, 20.77], [0.878, 9.207, 22.587], [9.102, 7.436, 18.45], [8.935, 9.211, 22.532], [3.684, 5.713, 22.542], [6.732, 1.566, 15.351], [5.094, 4.186, 14.301], [9.183, 5.061, 14.076], [4.02, 2.078, 15.203], [9.986, 8.626, 12.581], [3.256, 9.685, 13.528], [5.307, 8.1, 17.737], [4.282, 3.58, 15.616], [2.734, 1.537, 14.453], [2.245, 7.652, 16.828], [7.332, 7.7, 15.415], [-0.143, 4.077, 14.196], [2.403, 10.352, 14.509], [5.517, 1.878, 13.518], [2.72, 0.423, 16.959], [2.03, 7.422, 13.023], [9.418, 1.549, 14.555], [1.074, 5.61, 16.077], [8.192, 0.676, 17.059]]}, "run_times": ["melt and quench of 2 cells with the learned potential PET-MAD, 64 runs (162 atoms): 2,350 to 7,315 s each on 4 vCPUs (AMD EPYC, Intel Xeon).", "r²SCAN relaxation, 128 runs (162 atoms): 141 to 1,270 s each on 16 vCPUs (AMD EPYC, Intel Xeon).", "HSE06 single point, 4 runs (162 atoms): 645 to 1,052 s each on 16 vCPUs (AMD EPYC, Intel Xeon)."]}